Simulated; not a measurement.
{"formula": "BaIBr", "space_group": "Pnma", "property": "spin–orbit splittings at the band edges", "method": {"name": "r²SCAN with spin–orbit coupling", "program": "dft", "known_error": "In our tests on 11 semiconductors with no atom heavier than tellurium, r²SCAN's split-off energies were typically 5% under the measured ones (in Carrier and Wei, arXiv:cond-mat/0403409), while its gaps are usually too narrow, and its spin splittings have had only one test against measurement (Sakano et al., arXiv:1205.3005)."}, "notes": ["The bands, and so the gap, were made self-consistent with spin–orbit coupling, with no atom moved.", "The crystal has an inversion, which with time reversal keeps every level twofold, so no band's spins are split.", "The remaining notes are on the crystal's structure and ground state.", "The gap of a halide in r²SCAN+rVV10 is typically 25 to 35% too narrow, by our tests.", "With spin–orbit coupling a gap in r²SCAN+rVV10 is usually too narrow, so it needn't be nearer the real one than the gap without."], "caution": "Some of these results are doubtful; see the notes after them.", "values": {"r²SCAN_gap_without_the_coupling_eV": 3.93, "r²SCAN_gap_with_the_coupling_eV": 3.67, "valence_top_at": "Γ", "conduction_bottom_at": "Γ", "valence_spin_splitting_meV": 0, "valence_spin_splitting_coefficient_α_eV_Å": 0, "conduction_spin_splitting_meV": 0, "conduction_spin_splitting_coefficient_α_eV_Å": 0}, "measured": ["Measured: band gap 5.58 eV (measured exciton peak).", "Measured: optical gap 5.35 eV (exciton peak in VUV luminescence excitation spectrum)."], "structure": {"cell": {"a": 8.691, "b": 5.059, "c": 10.067}, "sites": [["Ba", "4c", 0.2298, 0.25, 0.1252], ["I", "4c", 0.4716, 0.25, 0.8303], ["Br", "4c", 0.3561, 0.25, 0.4341]], "relaxed_in": "r²SCAN+rVV10", "starting_structure": "a calculated one from the Materials Project"}, "ground_state": {"method": "r²SCAN+rVV10", "program": "dft", "energy_above_hull_meV_per_atom": 0, "magnetic_order": "none"}, "notes_on_the_results": {"notes": ["Without the coupling, the valence edge at Γ has three levels within 211 meV. With it, the second pair of levels there lies 132 meV lower than the first, and the third 482 meV lower. The closest fit to one threefold level has a split-off energy of 389 meV. That doesn't count as a value, since without the coupling another level lies only 150 meV beyond them, and may be among those pairs.", "Without the coupling, the conduction edge isn't a threefold level that lies clear of the other bands, so it gets no split-off energy."]}, "run_times": {"this_property": ["r²SCAN single point, 2 runs (12 atoms): 6 s (24 k-points) and 16 s (90 k-points) on 4 vCPUs.", "r²SCAN single point with band energies, 2 runs (12 atoms, 24 k-points): 24 s (bands at 4 k-points) and 29 s (bands at 46 k-points) on 4 vCPUs.", "r²SCAN+SOC single point with band energies (12 atoms, 24 k-points, with a search for the band edges over many further k-points): 24 s on 16 vCPUs (Intel Xeon).", "Together these used 11 vCPU-minutes."]}}